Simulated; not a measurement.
{"formula": "TiWO4", "space_group": "Cmmm", "property": "refractive index and optical absorption", "method": {"name": "r²SCAN+U by independent particles, moved to HSE06's gap, without excitons, local fields, phonons or spin–orbit coupling", "program": "dft", "known_error": "We have no test on magnets, and in our tests on 54 other crystals with direct gaps over 1.2 eV, it missed the refractive index measured below the gap by 3% on average."}, "notes": ["Those differ slightly, which adds to the error of any difference between the runs, and can by itself fail a check.", "In a magnet one shift for all transitions is crude, and those within an ion's own shell, which colour many such crystals, are missing. If p, d or f levels of W form a band edge, spin–orbit coupling mixes them, which can brighten a weak or forbidden transition, though not one that parity forbids, and can shrink the spread between polarisations.", "Spin–orbit coupling, which is left out, may change the gap and this spectrum.", "The onsets share the error of HSE06's gap. In our one test on a magnet of a 4d or 5d metal HSE06's gap was about 2 eV wider than the measured one, and in 44 magnetic insulators of 3d metals it missed by 0.7 eV on average.", "The remaining notes are on the crystal's structure and ground state.", "The gap in r²SCAN+U may be too narrow, but a U on Mo or W can also open a gap in a crystal that is really a metal.", "The magnetic orders were compared without spin–orbit coupling, which is strong on W, and can change which is lowest.", "r²SCAN+U can choose the wrong magnetic order, or give one to a crystal that really has none."], "caution": "Some of these results are doubtful; see the notes after them.", "structure": {"cell": {"a": 6.565, "b": 6.678, "c": 3.023}, "sites": [["Ti", "2a", 0, 0, 0], ["W", "2c", 0.5, 0, 0.5], ["O", "4h", 0.195, 0, 0.5], ["O", "4i", 0, 0.2913, 0]], "relaxed_in": "r²SCAN+U (U = 1.4 eV on Ti and 3 eV on W)", "starting_structure": "a calculated one from the Alexandria database"}, "values": {"refractive_index_at_long_wavelengths": 2.89, "electronic_permittivity": 8.44, "refractive_index_at_589_nm": 2.27, "refractive_index_at_589_nm_by_polarisation": {"along a": 2.65, "along b": 1.57, "along c": 2.59}, "birefringence_at_long_wavelengths": 0.604, "birefringence_at_589_nm": 1.079, "abbe_number": null, "onset_of_direct_absorption_at_1_per_μm_eV": 0.72, "onset_above_band_gap_eV": 0.41, "onset_of_direct_absorption_at_10_per_μm_eV": 1.43, "direct_absorption_at_589_nm_per_μm": 6.7, "efficiency_of_an_ideal_solar_cell_0.5_μm_thick_by_direct_absorption_percent": 4.3}, "ground_state": {"method": "r²SCAN+U", "program": "dft", "energy_above_hull_meV_per_atom": 19, "magnetic_order": "antiferromagnetic"}, "notes_on_the_results": {"notes": ["Every transition is moved down by 0.39 eV, which makes the least direct gap 0.54 eV, as in HSE06. The band gap in HSE06 is 0.31 eV, and without phonons nothing is absorbed between the two.", "The transition across r²SCAN+U's least direct gap is forbidden or nearly so: its Kane energy 2|p|²/m is under 0.01 eV. The first transition at that point whose mean Kane energy is 1 eV or more lies 3.02 eV higher.", "Some polarisation reaches 1 per μm at 0.67 eV, and at 0.91 eV all of them do, a spread of 0.23 eV. By axis, it is first reached at 0.91 eV along a, 0.67 eV along b and 0.81 eV along c.", "Up to 8 eV, the mean ε₂, smoothed, has peaks of 4.8 at 1.7 eV, 7.8 at 4.4 eV and 5.3 at 7.9 eV.", "Light of 589 nm lies above the direct gap, so the index there is the real part of a complex one, which we haven't tested and which can change fast with the wavelength. The mean index rises by 0.5710 from 656 to 486 nm, for an Abbe number of 2.2, which doesn't count, since the crystal absorbs at or near those wavelengths.", "The mean indices, the absorption, its onsets and the efficiency are from n and k averaged over the three principal polarisations, whose permittivities are the eigenvalues of the complex tensor. The electronic permittivity is the mean of those eigenvalues in the static limit, and so needn't be the mean index squared. At 589 nm the three polarisations have indices of 1.57, 2.59 and 2.65, and coefficients 4πk/λ of 16, 3.7 and 0.44 per μm. Where the polarisations differ much, a real film or powder can be far from their mean, depending on its grains' size and orientation.", "Sunlight (AM1.5G) offers 68.9 mA/cm² above the band gap of 0.31 eV, of which a film 500 nm thick on a mirror, with no reflection at its front, absorbs 57.6 by direct transitions. With only the radiative loss of a perfect absorber with that gap, a film's efficiency would be 4.3%.", "Where absorption is strong near so narrow a direct gap, a small error in that gap changes the index greatly, even at long wavelengths. So the index, the permittivity and any birefringence may be far off.", "HSE06 can hold up moments and open a false gap in a compound of a 4d or 5d metal that is really a metal, as many ruthenates and molybdates are.", "The remaining notes are on the crystal's structure and ground state.", "Another structure of this formula, one from the Materials Project in space group P2/m, lies 6 meV per atom below the crystal.", "In rougher runs, whose k-points may differ, another magnetic order has nearly the lowest one's energy, and a gap in r²SCAN+U that is about 0.4 eV narrower.", "Against the structure on which the magnetic orders were first compared, the lowest one's relaxation strains the crystal by up to 2.9% and shifts atoms by up to 0.04 Å.", "A U works against bonds between atoms of Mo or W, and favours moments in their place: in our tests with r²SCAN, it removed the pairs of MoO₂'s measured structure, and took the real La₂Mo₂O₇ from 9 to 67 meV per atom above the hull. Here such atoms have moments and lie near enough to bond, so those moments, the structure and any gap may be false, and the crystal may seem more stable than it is."]}, "run_times": {"this_property": ["HSE06 single point with band energies (24 atoms, 36 k-points, bands at 5 k-points, spin-polarised): 70 s on 16 vCPUs (AMD EPYC).", "PBEsol+U single point, 2 runs (24 atoms, 3×3×3 k-mesh, spin-polarised): 12 to 21 s each on 4 vCPUs (AMD EPYC).", "PBEsol+U search for the lowest filling of the orbitals (24 atoms, 3×3×3 k-mesh, spin-polarised, light settings): 50 s on 4 vCPUs (AMD EPYC).", "HSE06 single point with band energies (24 atoms, 36 k-points, bands at 6 k-points, spin-polarised): 6.2 min on 16 vCPUs (AMD EPYC).", "r²SCAN+U single point with independent-particle optics, 2 runs (24 atoms, 192 k-points, spin-polarised): 46 s (1 k-point for the optics, 70 empty bands) and 14 min (103 empty bands) on 16 vCPUs (AMD EPYC).", "Together these used 5.9 vCPU-hours."]}}